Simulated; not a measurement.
{"formula": "Pd2CuAg", "space_group": "R-3m", "property": "Bader charges", "method": {"name": "r²SCAN, with Bader's analysis of the density", "program": "our DFT code", "known_error": "In our tests on over 100 crystals, our DFT code's and VASP's mean charges of an element differed by 0.01 e in the median, and by about 0.3 e at most, in perchlorates, where our DFT code's match a calculation with all the electrons."}, "notes": ["A Bader charge is not an oxidation state: in a salt it's usually smaller, and in an alloy it also counts how the atoms share the space.", "Our own script averages the atoms' charges, and gives any maximum of the density on a bond between two like atoms of a non-metal or metalloid to those atoms.", "Electrons between the atoms, as in an electride, count as an atom's unless the density has a maximum there."], "structure": {"cell": {"a": 2.775, "c": 26.405}, "sites": [["Pd", "6c", 0, 0, 0.2556], ["Cu", "3a", 0, 0, 0], ["Ag", "3b", 0, 0, 0.5]], "relaxed_in": "r²SCAN", "starting_structure": "a calculated one from the Alexandria database"}, "values": {"mean_charges_e": {"Pd": -0.18, "Cu": 0.25, "Ag": 0.11}, "mean_basin_volumes_Å3": {"Pd": 15.8, "Cu": 11.7, "Ag": 15.3}}, "ground_state": {"method": "r²SCAN", "program": "our DFT code", "energy_above_hull_meV_per_atom": 27, "magnetic_order": "none"}, "run_times": {"this_property": ["Our DFT code, r²SCAN single point with Bader charges (4 atoms, 3,456 k-points): 19 s on 4 vCPUs (AMD EPYC)."]}}